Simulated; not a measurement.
{"formula": "Ag4ZnGa3", "space_group": "Immm", "property": "Bader charges", "method": {"name": "r²SCAN, with Bader's analysis of the density", "program": "our DFT code", "known_error": "In our tests on over 100 crystals, our DFT code's and VASP's mean charges of an element differed by 0.01 e in the median, and by about 0.3 e at most, in perchlorates, where our DFT code's match a calculation with all the electrons."}, "notes": ["A Bader charge is not an oxidation state: in a salt it's usually smaller, and in an alloy it also counts how the atoms share the space.", "Our own script averages the atoms' charges, and gives any maximum of the density on a bond between two like atoms of a non-metal or metalloid to those atoms.", "Electrons between the atoms, as in an electride, count as an atom's unless the density has a maximum there."], "values": {"mean_charges_e": {"Ag": -0.14, "Zn": 0.18, "Ga": 0.12}, "mean_basin_volumes_Å3": {"Ag": 17.8, "Zn": 14.7, "Ga": 16.6}}, "structure": {"cell": {"a": 2.909, "b": 5.091, "c": 18.326}, "sites": [["Ag", "4i", 0, 0, 0.1219], ["Ag", "4i", 0, 0, 0.3739], ["Zn", "2b", 0, 0.5, 0.5], ["Ga", "2d", 0.5, 0, 0.5], ["Ga", "4j", 0.5, 0, 0.2475]], "relaxed_in": "r²SCAN", "starting_structure": "a calculated one from the Alexandria database"}, "ground_state": {"method": "r²SCAN", "program": "our DFT code", "energy_above_hull_meV_per_atom": 90, "magnetic_order": "none"}, "notes_on_the_results": {"notes": ["The remaining notes are on the crystal's structure and ground state.", "The crystal's relaxation began in space group C2/m with 8 atoms in the primitive cell, and ended within 0.03 Å of the higher symmetry of space group Immm."]}, "run_times": {"this_property": ["Our DFT code, r²SCAN single point with Bader charges (8 atoms, 624 k-points): 12 s on 16 vCPUs (AMD EPYC)."]}}